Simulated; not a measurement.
{"formula": "VS2", "space_group": "P6_3mc", "property": "effective masses", "method": {"name": "r²SCAN+rVV10 without spin–orbit coupling or phonons, as the bare bands' conductivity masses, averaged over each edge's carriers at 300 K", "program": "The DFT code and BoltzTraP2 26.3.1", "known_error": "Our tests don't cover masses that fail their checks, or that are from a gap under 0.1 eV."}, "notes": ["Values are capped at 50 mₑ. A heavier mass is only rough, and the interpolation's noise can make it far too light.", "The remaining notes are on the crystal's structure and ground state.", "r²SCAN+rVV10 can choose the wrong magnetic order, or give one to a crystal that really has none."], "caution": "Some of these results are doubtful; see the notes after them.", "structure": {"cell": {"a": 3.176, "c": 24.196}, "sites": [["V", "2b", "1/3", "2/3", 0], ["V", "2b", "1/3", "2/3", 0.2492], ["S", "2a", 0, 0, 0.061], ["S", "2a", 0, 0, 0.4387], ["S", "2b", "1/3", "2/3", 0.6881], ["S", "2b", "1/3", "2/3", 0.8104]], "relaxed_in": "r²SCAN+rVV10", "starting_structure": "a calculated one from the Open Quantum Materials Database"}, "values": {"electron_mass_mₑ": null, "hole_mass_mₑ": null}, "ground_state": {"method": "r²SCAN+rVV10", "program": "dft", "energy_above_hull_meV_per_atom": 13, "magnetic_order": "ferrimagnetic", "kind_of_order_is_decided_in_this_method": false}, "notes_on_the_results": {"notes": ["Carrier masses, by BoltzTraP2 on the DFT code's bands in r²SCAN+rVV10 without spin–orbit coupling, whose gap is 0.07 eV. They are averaged over the carriers in all of a band edge's valleys at 300 K, with one relaxation time. Below, k is in the reciprocal axes of the conventional cell. The figures in these notes are only a guide, and aren't given as values.", "Electrons, whose edge lies at a point near k = (0.4, 0, 0): 1.29 mₑ in the ab plane and 63 along c, with a harmonic mean of 1.91. Their density-of-states mass, that of one band with both spins which would hold as many carriers as all their valleys do, is 6.08 mₑ. At the edge's own wavevector, the next band of its spin lies 0.01 eV higher. Among the states within 0.1 eV of the edge, that vertical distance falls to zero. The other spin's edge lies about 0.03 eV higher.", "Holes, whose edge lies at Γ: 1.45 mₑ in the ab plane and 0.68 along c, with a harmonic mean of 1.06. Their density-of-states mass, that of one band with both spins which would hold as many carriers as all their valleys do, is 1.01 mₑ. At the edge's own wavevector, the next band of its spin lies 0.35 eV lower. Among the states within 0.1 eV of the edge, that vertical distance falls to zero. The other spin's edge lies about 0.02 eV lower.", "With a gap under 0.1 eV the masses are unsure, since a slight error in the levels could close it, or change a light mass greatly.", "A check of the slopes at some points suggests that the interpolation makes the holes about 8% too light.", "The remaining notes are on the crystal's structure and ground state.", "The crystal's relaxation began in space group C222_1 with 12 atoms in the primitive cell, and didn't keep that symmetry, though it ended within 0.03 Å of some that it had lacked.", "The magnetic order is undecided, since the lowest states are too close to rank with confidence. Its opposed V moments are equal, as in an antiferromagnet, and it counts as ferrimagnetic only because no symmetry relates their sites.", "Calculated moments can open a gap as narrow as this crystal's in one that is really a metal, as r²SCAN's do in TaSe₂, though a real gap may also be wider."]}, "run_times": {"this_property": ["r²SCAN+rVV10 single point with band energies, 6 runs (12 atoms, 512 k-points, spin-polarised): from 40 s (bands at 1 k-point) to 82 s (bands at 320 k-points) on 16 vCPUs (AMD EPYC), summing to 6.2 min.", "BoltzTraP2, band interpolation and Boltzmann transport (12 atoms, 10 bands, 678 irreducible k-points): 14 s on 4 vCPUs (AMD EPYC).", "Together these used 1.7 vCPU-hours."]}}